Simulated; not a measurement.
{"material": "amorphous Si₁O₁.₄₅N₀.₃₆ on monolayer WSe₂", "family": "amorphous insulators on monolayer channels", "design": {"channel": "WSe2", "host": "Si", "guest": null, "share": 0.5, "nitrogen": 0.2}, "what": "one periodic stack of amorphous Si₁O₁.₄₅N₀.₃₆ and monolayer WSe₂, with two interfaces", "formula": "W12H8N18O77Se24Si50", "method": "A stack is periodic, with one perfect trigonal prismatic sheet of 12 formula units between the two faces of a film of the insulator. The film was melted and quenched alone by the learned potential PET-MAD, with every mass set to 25 u, and four hydrogens on each face, which extra anions balance (two H₂O in an oxide). Restraints kept it within 21 Å, the anions apart, and each hydrogen on an anion near its face. That potential, with D3's dispersion, laid the sheet on the film and set the stack's height. Then r²SCAN+rVV10 relaxed its atoms for up to about eight steps at Γ, and r²SCAN at one other k-point lined up the sheet and the film's middle by the potentials at their atoms. The insulator's edges are medians over 6 cells of the glass alone, which PET-MAD quenched and r²SCAN relaxed. They are from PBE0 with 1/ε∞ of exact exchange, in one snapshot of PET-MAD's zero-point and 300 K vibrations. The sheet is cut from the 2H crystal, as r²SCAN+rVV10 relaxes that. Its edges are the free sheet's in HSE06, each moved as spin–orbit coupling moves r²SCAN's. The code is our DFT code, but for the crystal, the spin–orbit shifts and the glass's ε∞, which are VASP's.", "check_against_measurements": {"summary": "This method failed its check, against 20 barriers for holes by photoemission on MoS₂ and WS₂ of one or more layers. A change of insulator was 1.31 eV off (root mean square), where 0.5 was allowed and predicting no change gives 1.28. The values were 1.0 eV off, and the worst, one each of TiO₂ and ZnO, 2.5 eV. Three changes of channel on silica were 0.95 eV off, against 0.57. Six conduction edges by internal photoemission were from 0.4 eV too low to 1.4 eV too high. These figures are from before hydrogen was tethered to the anions in the melt. The channel's gap, which the barrier for electrons subtracts, is unchecked, as are the density, the permittivity and the bonds.", "properties": {}}, "caveats": ["The barriers rest on the dipoles of the film's faces, which the potential and the assumed amount of hydrogen set, and the standard errors leave that out. The potential feels no long-range field, and nothing keeps a film unpolarised. So a stack's barriers are for the film's middle, between faces whose own can differ by 2 eV. An insulator that is grown on a sheet may meet it quite differently, and its screening of the sheet's gap isn't included.", "A stack has a gap if r²SCAN gives it over 0.3 eV at its one k-point. The others are averaged in, and the mean is unsound if they are the majority.", "By our own rule, a cell is partly crystallised if its cations' strongest Bragg peak is over half a perfect crystal's. Glassy ones have 0.15 to 0.4 of it, and some lie between.", "The hybrid's gaps of these glasses can miss those of real films by about 2 eV either way. Silica's is 9.9 eV against a measured 8.9 (Afanas'ev and Stesmans, 2000).", "The quick quench leaves defects in some films, such as molecules of water, or silicon with under four anions."], "against_photoemission": "This very pair wasn't compared. In the check's SiO₂ on multilayer WSe₂, the insulator's conduction edge over the channel's valence edge is 0.41 eV below one group's measured value. Nitrogen moves the valence edge, and this design may miss by another amount.", "this_stack": {"electron_barrier_ev": 2.85, "hole_barrier_ev": 2.776, "r2scan_gap_at_one_k_point_ev": 0.046}, "mean_of_all_stacks": {"electron_barrier_ev": 2.027, "hole_barrier_ev": 3.606, "percent_with_a_gap": 75.0}, "partly_crystallised": false, "strongest_bragg_peak_of_the_cations": 0.241, "closest_pair_across_without_hydrogen": {"atoms": "Se–O", "angstrom": 2.8}, "hydrogens_on_no_anion": 0, "oxygens_with_two_or_more_hydrogens": 1, "silicons_with_under_four_anions": 3, "quench_ps": 13.8, "structure_from_learned_potential": {"lattice_angstrom": [[11.424, 0.0, 0.0], [-5.712, 9.894, 0.0], [0.0, 0.0, 27.472]], "sites_fractional": [["W", 0.1793, 0.6952, 0.062], ["Se", 0.846, 0.3619, 0.0007], ["Se", 0.847, 0.3619, 0.1221], ["W", 0.3464, 0.0289, 0.0621], ["Se", 0.0131, 0.6954, 0.0014], ["Se", 0.0116, 0.6954, 0.1227], ["W", 0.1817, 0.1966, 0.0613], ["Se", 0.8474, 0.8616, 0.0008], ["Se", 0.8457, 0.8619, 0.1211], ["W", 0.3472, 0.5294, 0.0618], ["Se", 0.015, 0.1967, 0.0005], ["Se", 0.0144, 0.1976, 0.1202], ["W", 0.5129, 0.8616, 0.0616], ["Se", 0.1816, 0.5304, 0.0007], ["Se", 0.1794, 0.5284, 0.1224], ["W", 0.514, 0.3623, 0.0616], ["Se", 0.1802, 0.0287, 0.0015], ["Se", 0.1784, 0.0288, 0.1225], ["W", 0.6794, 0.6947, 0.061], ["Se", 0.3485, 0.3632, 0.001], ["Se", 0.3473, 0.3625, 0.1224], ["W", 0.8468, 0.0288, 0.0607], ["Se", 0.5131, 0.6954, 0.001], ["Se", 0.5142, 0.6957, 0.1223], ["W", 0.6799, 0.1947, 0.0614], ["Se", 0.3459, 0.862, 0.0014], ["Se", 0.3464, 0.862, 0.1226], ["W", 0.8461, 0.5283, 0.0617], ["Se", 0.513, 0.1947, 0.0011], ["Se", 0.5141, 0.1957, 0.1223], ["W", 0.0129, 0.8619, 0.0619], ["Se", 0.6802, 0.5283, 0.0006], ["Se", 0.68, 0.5293, 0.1219], ["W", 0.0142, 0.3639, 0.0608], ["Se", 0.6794, 0.0277, 0.0004], ["Se", 0.6814, 0.0285, 0.1218], ["O", 0.9866, 0.8585, 0.3591], ["O", 0.6496, 0.3027, 0.8312], ["O", 0.4368, 0.6853, 0.7011], ["Si", 0.845, 0.3415, 0.501], ["O", 0.0221, 0.4445, 0.2823], ["O", 0.1517, 0.8811, 0.2898], ["O", 0.688, 0.5112, 0.5744], ["Si", 0.4709, 0.9409, 0.8018], ["O", 0.9446, 0.3342, 0.7508], ["Si", 0.2992, 0.7576, 0.3792], ["O", 0.373, 0.1185, 0.542], ["O", 0.6382, 0.3509, 0.3975], ["O", 0.0353, 0.9661, 0.5318], ["O", 0.9529, 0.9512, 0.7103], ["O", 0.911, 0.046, 0.3714], ["O", 0.5766, 0.7977, 0.4631], ["Si", 0.8061, 0.9393, 0.7066], ["O", 0.1558, 0.965, 0.6559], ["Si", 0.7768, 0.6556, 0.3961], ["O", 0.8876, 0.7033, 0.7435], ["N", 0.4466, 0.9299, 0.5122], ["Si", 0.6508, 0.7087, 0.4604], ["Si", 0.9352, 0.9339, 0.3977], ["O", 0.9059, 0.0555, 0.2043], ["O", 0.1466, 0.0696, 0.829], ["O", 0.9869, 0.4458, 0.3762], ["Si", 0.3332, 0.5406, 0.6761], ["N", 0.175, 0.8551, 0.5632], ["Si", 0.9402, 0.9597, 0.2397], ["O", 0.7233, 0.5797, 0.3434], ["Si", 0.6496, 0.4211, 0.4499], ["Si", 0.0171, 0.2606, 0.5473], ["O", 0.7378, 0.2364, 0.6904], ["Si", 0.6643, 0.4192, 0.7927], ["Si", 0.0616, 0.3277, 0.2914], ["Si", 0.6579, 0.0905, 0.718], ["O", 0.3087, 0.8743, 0.8065], ["Si", 0.1363, 0.4592, 0.3823], ["O", 0.4246, 0.8549, 0.3438], ["Si", 0.0208, 0.8209, 0.5447], ["Si", 0.9475, 0.4857, 0.3237], ["Si", 0.4875, 0.8796, 0.4617], ["O", 0.9302, 0.8365, 0.212], ["N", 0.54, 0.3544, 0.4958], ["O", 0.7735, 0.9437, 0.6497], ["O", 0.4922, 0.4638, 0.8659], ["O", 0.1682, 0.7397, 0.6547], ["O", 0.5439, 0.9736, 0.6856], ["N", 0.7663, 0.4387, 0.746], ["N", 0.6441, 0.5635, 0.4343], ["N", 0.6679, 0.7179, 0.9014], ["Si", 0.8343, 0.0423, 0.3215], ["O", 0.2434, 0.1959, 0.4887], ["O", 0.2418, 0.6056, 0.3599], ["Si", 0.5329, 0.7309, 0.7487], ["Si", 0.4143, 0.4353, 0.7623], ["O", 0.356, 0.5353, 0.6187], ["O", 0.5437, 0.0258, 0.8531], ["O", 0.906, 0.6378, 0.4109], ["Si", 0.1653, 0.7919, 0.7783], ["O", 0.1528, 0.3173, 0.5787], ["O", 0.7603, 0.5968, 0.6636], ["Si", 0.4361, 0.1732, 0.3119], ["O", 0.5213, 0.1133, 0.338], ["Si", 0.0128, 0.961, 0.8596], ["O", 0.1817, 0.5174, 0.6819], ["Si", 0.1458, 0.5123, 0.4867], ["O", 0.8384, 0.9298, 0.2867], ["N", 0.7892, 0.8014, 0.4192], ["O", 0.9021, 0.8476, 0.8221], ["O", 0.9423, 0.72, 0.5001], ["O", 0.5048, 0.8255, 0.7851], ["Si", 0.7665, 0.6453, 0.6077], ["O", 0.1877, 0.8063, 0.377], ["N", 0.291, 0.3366, 0.8036], ["O", 0.7669, 0.5767, 0.2249], ["O", 0.3544, 0.4308, 0.7081], ["O", 0.1448, 0.8969, 0.7459], ["O", 0.1897, 0.1372, 0.7338], ["Si", 0.077, 0.7942, 0.338], ["O", 0.0497, 0.0125, 0.4379], ["Si", 0.0849, 0.0815, 0.4905], ["O", 0.8928, 0.1918, 0.5848], ["O", 0.3541, 0.766, 0.4331], ["O", 0.6168, 0.6408, 0.5157], ["Si", 0.1185, 0.6139, 0.6908], ["Si", 0.6506, 0.1627, 0.8223], ["O", 0.1372, 0.3506, 0.344], ["Si", 0.3815, 0.252, 0.5197], ["Si", 0.639, 0.5989, 0.8645], ["Si", 0.9564, 0.613, 0.4641], ["O", 0.2835, 0.1219, 0.3346], ["O", 0.0197, 0.175, 0.7904], ["Si", 0.2143, 0.0406, 0.2828], ["N", 0.4054, 0.3931, 0.5545], ["Si", 0.6766, 0.8556, 0.6044], ["O", 0.7857, 0.3953, 0.3184], ["Si", 0.3523, 0.9645, 0.5478], ["N", 0.1008, 0.6214, 0.4708], ["O", 0.0032, 0.1586, 0.504], ["O", 0.9196, 0.7512, 0.5919], ["Si", 0.5143, 0.9602, 0.6274], ["Si", 0.8396, 0.5759, 0.7074], ["N", 0.7903, 0.0642, 0.7357], ["O", 0.4943, 0.5943, 0.7796], ["Si", 0.8523, 0.3722, 0.7172], ["O", 0.6384, 0.0931, 0.6019], ["Si", 0.5697, 0.4879, 0.5353], ["N", 0.8072, 0.4485, 0.4754], ["O", 0.3673, 0.1102, 0.2575], ["N", 0.3774, 0.9627, 0.6121], ["O", 0.9919, 0.642, 0.3182], ["O", 0.6889, 0.7993, 0.7317], ["N", 0.9328, 0.0312, 0.889], ["Si", 0.2986, 0.4514, 0.568], ["Si", 0.5522, 0.9985, 0.36], ["O", 0.5251, 0.8282, 0.6125], ["O", 0.8038, 0.1857, 0.8236], ["N", 0.0009, 0.3834, 0.5171], ["O", 0.1658, 0.6754, 0.7457], ["N", 0.7394, 0.5741, 0.8242], ["O", 0.1691, 0.4393, 0.4379], ["Si", 0.1629, 0.1791, 0.7876], ["O", 0.9184, 0.1862, 0.2937], ["O", 0.567, 0.0012, 0.419], ["O", 0.1012, 0.0679, 0.2587], ["Si", 0.3236, 0.3663, 0.8662], ["O", 0.7375, 0.1879, 0.5148], ["Si", 0.743, 0.0996, 0.5621], ["Si", 0.1095, 0.9858, 0.7092], ["N", 0.5699, 0.0885, 0.7685], ["Si", 0.6694, 0.4166, 0.3425], ["O", 0.7293, 0.9509, 0.5555], ["O", 0.6857, 0.0162, 0.333], ["N", 0.9472, 0.5206, 0.6857], ["O", 0.5236, 0.3855, 0.7666], ["O", 0.2681, 0.5339, 0.5254], ["O", 0.5327, 0.3357, 0.3108], ["Si", 0.8922, 0.1868, 0.7759], ["O", 0.1506, 0.3303, 0.2453], ["Si", 0.8906, 0.7089, 0.8026], ["O", 0.6754, 0.7162, 0.6058], ["O", 0.0369, 0.7195, 0.8166], ["O", 0.0605, 0.8866, 0.899], ["Si", 0.2108, 0.8771, 0.6245], ["H", 0.8321, 0.6752, 0.2214], ["H", 0.7108, 0.5724, 0.2517], ["H", 0.9008, 0.1259, 0.2219], ["H", 0.1577, 0.2493, 0.243], ["H", 0.0983, 0.835, 0.8854], ["H", 0.837, 0.0035, 0.8796], ["H", 0.9839, 0.1302, 0.8978], ["H", 0.7627, 0.7969, 0.9049]]}, "structure_after_r2scan": {"lattice_angstrom": [[11.424, 0.0, 0.0], [-5.712, 9.894, 0.0], [0.0, 0.0, 27.472]], "sites_fractional": [["W", 0.1077, 0.7152, 0.0592], ["Se", 0.7735, 0.3839, 0.9984], ["Se", 0.7752, 0.3851, 0.1208], ["W", 0.2772, 0.0525, 0.06], ["Se", 0.9415, 0.7175, 0.9983], ["Se", 0.9424, 0.7174, 0.1204], ["W", 0.1089, 0.2159, 0.0605], ["Se", 0.7739, 0.8833, 0.9988], ["Se", 0.7742, 0.8821, 0.121], ["W", 0.2773, 0.5526, 0.0601], ["Se", 0.9428, 0.2177, 0.9991], ["Se", 0.9429, 0.221, 0.1201], ["W", 0.4402, 0.8837, 0.0601], ["Se", 0.1097, 0.5502, 0.9985], ["Se", 0.1077, 0.5501, 0.1205], ["W", 0.4401, 0.3841, 0.0601], ["Se", 0.1092, 0.0505, 0.9997], ["Se", 0.1081, 0.0485, 0.121], ["W", 0.6089, 0.7149, 0.0596], ["Se", 0.2741, 0.384, 0.9995], ["Se", 0.2747, 0.3842, 0.1214], ["W", 0.7775, 0.0515, 0.0602], ["Se", 0.443, 0.7182, 0.9989], ["Se", 0.4435, 0.7182, 0.1209], ["W", 0.6097, 0.2158, 0.0599], ["Se", 0.275, 0.8846, 0.9988], ["Se", 0.2731, 0.8831, 0.1208], ["W", 0.7767, 0.5522, 0.0596], ["Se", 0.4433, 0.2181, 0.9992], ["Se", 0.4435, 0.2182, 0.1209], ["W", 0.9396, 0.883, 0.0599], ["Se", 0.6073, 0.5489, 0.9987], ["Se", 0.6094, 0.5499, 0.1211], ["W", 0.9398, 0.3851, 0.059], ["Se", 0.6091, 0.0491, 0.9992], ["Se", 0.6091, 0.0495, 0.121], ["O", 0.9999, 0.8514, 0.3594], ["O", 0.6691, 0.2985, 0.8324], ["O", 0.4544, 0.6794, 0.7028], ["Si", 0.8603, 0.3341, 0.5018], ["O", 0.0417, 0.4425, 0.2833], ["O", 0.1661, 0.8754, 0.29], ["O", 0.7049, 0.5056, 0.5746], ["Si", 0.488, 0.9369, 0.8028], ["O", 0.9618, 0.329, 0.7517], ["Si", 0.3142, 0.7524, 0.3794], ["O", 0.3898, 0.1115, 0.5418], ["O", 0.6548, 0.3447, 0.3978], ["O", 0.0499, 0.9592, 0.5318], ["O", 0.9687, 0.9446, 0.7111], ["O", 0.9255, 0.0394, 0.3701], ["O", 0.5905, 0.7902, 0.4636], ["Si", 0.8216, 0.9325, 0.7079], ["O", 0.1705, 0.9579, 0.656], ["Si", 0.7945, 0.6502, 0.3968], ["O", 0.9041, 0.6992, 0.7445], ["N", 0.4637, 0.9245, 0.5128], ["Si", 0.6661, 0.7014, 0.4607], ["Si", 0.9489, 0.9284, 0.3976], ["O", 0.9362, 0.065, 0.2016], ["O", 0.1666, 0.0623, 0.8278], ["O", 0.0015, 0.4408, 0.3769], ["Si", 0.3507, 0.5352, 0.6774], ["N", 0.19, 0.8486, 0.5636], ["Si", 0.9567, 0.9603, 0.2376], ["O", 0.7402, 0.5739, 0.3442], ["Si", 0.6656, 0.4141, 0.4504], ["Si", 0.0329, 0.2545, 0.5486], ["O", 0.7552, 0.2319, 0.6912], ["Si", 0.6835, 0.4156, 0.7941], ["Si", 0.0793, 0.3244, 0.2925], ["Si", 0.675, 0.0857, 0.7186], ["O", 0.3257, 0.8706, 0.8075], ["Si", 0.1508, 0.4536, 0.3832], ["O", 0.4409, 0.8484, 0.3445], ["Si", 0.035, 0.8144, 0.5455], ["Si", 0.9631, 0.4805, 0.324], ["Si", 0.5029, 0.872, 0.4616], ["O", 0.9407, 0.8349, 0.2097], ["N", 0.5553, 0.3478, 0.4961], ["O", 0.7873, 0.935, 0.6509], ["O", 0.5128, 0.4512, 0.8672], ["O", 0.1855, 0.7341, 0.6552], ["O", 0.5602, 0.9687, 0.6863], ["N", 0.7843, 0.4339, 0.7472], ["N", 0.6627, 0.5576, 0.4352], ["N", 0.6632, 0.716, 0.8954], ["Si", 0.8495, 0.0395, 0.3205], ["O", 0.2587, 0.1886, 0.4893], ["O", 0.2565, 0.6001, 0.3608], ["Si", 0.5496, 0.7253, 0.7507], ["Si", 0.4319, 0.4294, 0.7638], ["O", 0.3742, 0.5291, 0.6201], ["O", 0.5607, 0.0216, 0.854], ["O", 0.9244, 0.6334, 0.4119], ["Si", 0.1825, 0.787, 0.7789], ["O", 0.1683, 0.3118, 0.5803], ["O", 0.7774, 0.591, 0.6645], ["Si", 0.4504, 0.1677, 0.3128], ["O", 0.5336, 0.1067, 0.3397], ["Si", 0.036, 0.9586, 0.861], ["O", 0.1993, 0.5122, 0.6826], ["Si", 0.1616, 0.5056, 0.4884], ["O", 0.8521, 0.9307, 0.2835], ["N", 0.8039, 0.7955, 0.4196], ["O", 0.9225, 0.8445, 0.8246], ["O", 0.955, 0.7119, 0.5014], ["O", 0.5209, 0.8204, 0.7865], ["Si", 0.7819, 0.6386, 0.6087], ["O", 0.2028, 0.8011, 0.3772], ["N", 0.3094, 0.3272, 0.8048], ["O", 0.7951, 0.569, 0.2133], ["O", 0.3712, 0.4253, 0.7098], ["O", 0.1618, 0.8913, 0.746], ["O", 0.2064, 0.1318, 0.7333], ["Si", 0.0914, 0.7887, 0.3382], ["O", 0.063, 0.0082, 0.438], ["Si", 0.0998, 0.0754, 0.4908], ["O", 0.9084, 0.1847, 0.586], ["O", 0.3668, 0.7606, 0.4339], ["O", 0.6294, 0.6332, 0.5161], ["Si", 0.1359, 0.6088, 0.6916], ["Si", 0.6684, 0.1577, 0.8231], ["O", 0.1525, 0.345, 0.3454], ["Si", 0.3973, 0.2456, 0.5201], ["Si", 0.6496, 0.5965, 0.8617], ["Si", 0.9704, 0.6062, 0.4654], ["O", 0.2974, 0.1164, 0.335], ["O", 0.037, 0.1687, 0.791], ["Si", 0.2295, 0.0351, 0.283], ["N", 0.4206, 0.3855, 0.5553], ["Si", 0.691, 0.8477, 0.6055], ["O", 0.8011, 0.3897, 0.3177], ["Si", 0.3663, 0.9578, 0.5486], ["N", 0.1167, 0.6166, 0.4736], ["O", 0.0192, 0.1532, 0.5052], ["O", 0.9352, 0.746, 0.5931], ["Si", 0.5303, 0.9543, 0.6282], ["Si", 0.8569, 0.5712, 0.7087], ["N", 0.807, 0.0586, 0.7361], ["O", 0.5108, 0.5881, 0.782], ["Si", 0.8699, 0.3676, 0.7181], ["O", 0.654, 0.0861, 0.6022], ["Si", 0.5852, 0.4812, 0.536], ["N", 0.823, 0.4414, 0.4761], ["O", 0.3833, 0.1039, 0.2584], ["N", 0.3929, 0.9556, 0.6123], ["O", 0.0065, 0.6365, 0.3185], ["O", 0.7059, 0.7929, 0.7339], ["N", 0.9582, 0.0298, 0.8914], ["Si", 0.315, 0.4448, 0.5695], ["Si", 0.5674, 0.9931, 0.3605], ["O", 0.5396, 0.8214, 0.6133], ["O", 0.8213, 0.1791, 0.8242], ["N", 0.0165, 0.3772, 0.5183], ["O", 0.1849, 0.6714, 0.7463], ["N", 0.757, 0.5714, 0.8249], ["O", 0.1841, 0.4353, 0.439], ["Si", 0.1799, 0.1722, 0.7872], ["O", 0.9343, 0.1851, 0.2941], ["O", 0.5819, 0.9942, 0.4197], ["O", 0.117, 0.0625, 0.2587], ["Si", 0.3488, 0.3397, 0.8672], ["O", 0.7543, 0.1796, 0.5152], ["Si", 0.7591, 0.092, 0.5629], ["Si", 0.1252, 0.9794, 0.7095], ["N", 0.5881, 0.0838, 0.7693], ["Si", 0.6856, 0.4109, 0.3429], ["O", 0.7448, 0.9429, 0.5565], ["O", 0.7011, 0.0133, 0.3331], ["N", 0.9651, 0.5163, 0.687], ["O", 0.5423, 0.3813, 0.7679], ["O", 0.2842, 0.5278, 0.5269], ["O", 0.5482, 0.3302, 0.3114], ["Si", 0.9097, 0.1812, 0.7762], ["O", 0.1693, 0.3261, 0.2469], ["Si", 0.9087, 0.7055, 0.8038], ["O", 0.689, 0.7077, 0.6067], ["O", 0.0543, 0.7144, 0.817], ["O", 0.0927, 0.8942, 0.9011], ["Si", 0.2263, 0.8706, 0.625], ["H", 0.8494, 0.6689, 0.2168], ["H", 0.7299, 0.5394, 0.2391], ["H", 0.9312, 0.1354, 0.2191], ["H", 0.1721, 0.2428, 0.2439], ["H", 0.1497, 0.8613, 0.8888], ["H", 0.8891, 0.0441, 0.8735], ["H", 0.0165, 0.1121, 0.912], ["H", 0.7462, 0.8087, 0.8934]]}, "definitions": "The barrier for holes is the channel's valence edge less the insulator's, and that for electrons is the insulator's conduction edge less the channel's. By our own rule, the glass's valence edge passes over one filled level for every 20 anions, which in oxides usually puts it 0.2 to 0.7 eV under the highest, and with nitrogen can put it further. Its conduction edge passes over up to as many empty levels that are spread over fewer than ten atoms.", "run_times": ["r²SCAN and HSE06 on the channel in our DFT code, 2 runs (3 to 12 atoms): 24 to 45 s each on 16 vCPUs (AMD EPYC, Intel Xeon).", "melt, quench and vibrations of the glass with PET-MAD, 6 runs (121 atoms): 1,526 to 1,768 s each on 4 vCPUs (Intel Xeon).", "r²SCAN relaxation of the glass in our DFT code, 6 runs (121 atoms): 119 to 493 s each on 16 vCPUs (AMD EPYC, Intel Xeon).", "levels of the glass in our DFT code, once with HSE06 and twice with dielectric-dependent PBE0, 6 runs (121 atoms): 172 to 542 s each on 16 vCPUs (AMD EPYC, Intel Xeon).", "melt and quench of the film with PET-MAD, 16 runs (153 atoms): 1,335 to 2,993 s each on 4 vCPUs (AMD EPYC, Intel Xeon).", "relaxation of the sheet on the film with PET-MAD and D3, 16 runs (189 atoms): 629 to 1,672 s each on 4 vCPUs (AMD EPYC).", "r²SCAN+rVV10 relaxation of the stack in our DFT code, 16 runs (189 atoms): 89 to 217 s each on 16 vCPUs (AMD EPYC, Intel Xeon)."]}